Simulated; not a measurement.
{"formula": "InAsS4", "space_group": "I-4", "property": "point defect", "of": {"defect": "As on In's site"}, "method": {"name": "r²SCAN+rVV10 supercell at one k-point, searched from several starting structures in PBEsol, corrected for its size, and set against HSE06's band edges", "program": "VASP 6.6.1, with our DFT code for the band edges and the permittivity, and pydefect 0.10.1 for the correction"}, "notes": ["Charges from +2 to −2 were calculated, in a supercell of 48 atoms whose images lie 11.4 Å apart. There, at one mean-value k-point, away from Γ, VASP relaxed 17 defect structures with PBEsol, and then, with r²SCAN+rVV10, the best at each charge that the defect held. A relaxation stops, often at its first step in the second functional, once it is predicted to gain under 4 meV more in the first or 8 meV in the second, and that gain is counted. One that runs out of steps may have up to 50 meV left. The size correction (after Kumagai and Oba) uses a static permittivity of 8.3 to 10.5 by axis.", "The remaining notes are on the crystal's structure and ground state.", "The gap in r²SCAN+rVV10 is typically 20 to 30% too narrow, by our tests."], "caution": "Some of these results are doubtful; see the notes after them.", "structure": {"cell": {"a": 5.703, "c": 9.33}, "sites": [["In", "2a", 0, 0, 0], ["As", "2c", 0, 0.5, 0.25], ["S", "8g", 0.2063, 0.2518, 0.3744]], "relaxed_in": "r²SCAN+rVV10", "starting_structure": "a calculated one from the Alexandria database"}, "values": {"host_band_gap_eV": 2.94, "stable_charges": [2, 1, 0, -1, -2], "transition_levels": [{"charges": "+2/+1", "above_valence_band_eV": 0.78, "below_conduction_band_eV": 2.15}, {"charges": "+1/0", "above_valence_band_eV": 0.86, "below_conduction_band_eV": 2.08}, {"charges": "0/-1", "above_valence_band_eV": 2.39, "below_conduction_band_eV": 0.54}, {"charges": "-1/-2", "above_valence_band_eV": 2.5, "below_conduction_band_eV": 0.43}], "formation_energy_with_fermi_level_at_valence_band_top_eV": {"+2": -0.89, "+1": -0.1, "0": 0.75, "-1": 3.14, "-2": 5.65}, "formation_energy_with_fermi_level_in_mid_gap_eV": 0.75, "growth_for_these_energies": {"favours_the_defect": "most", "chemical_potentials_from_elements_at_0_K_eV": {"As": -0.43, "In": -1.93}, "in_equilibrium_with": ["the phases into which the crystal would decompose, in its place", "solid As₂S₃ from the Materials Project", "solid In₂S₃ from the Materials Project"]}, "unpaired_electrons": {"+2": 0, "+1": 1, "0": 0, "-1": 1, "-2": 0}, "capture_of_a_carrier": {"charge_before": 1, "captures": "electron", "zero_phonon_line_eV": 2.08, "relaxation_energy_eV": 0.66, "mean_phonon_energy_meV": 32, "huang_rhys_factor": 20.6, "classical_barrier_to_nonradiative_capture_eV": 0.75, "emission_peak_if_radiative_eV": 1.41, "emission_width_at_300_K_eV": 0.46}}, "ground_state": {"method": "r²SCAN+rVV10", "program": "our DFT code", "energy_above_hull_meV_per_atom": 84, "magnetic_order": "none"}, "notes_on_the_results": {"notes": ["Aligned by the mean electrostatic potential, HSE06's valence-band top lies 0.43 eV below r²SCAN+rVV10's, and its conduction-band bottom 0.36 eV above r²SCAN+rVV10's, whose gap is 2.15 eV with the supercell's settings. Unless it is said below, a deep level stays put while those edges move, so its depth changes by that edge's shift.", "At a charge of +2, it has 4 S at 2.22 Å, where In had 4 S at 2.49 Å. At a charge of +1, with one unpaired electron and 75% of the atoms' spin on two S and one As, it has 4 S at 2.28 to 2.45 Å, where In had 4 S at 2.49 Å, and lies 0.3 Å off the site. At a charge of 0, it has 4 S at 2.33 to 2.56 Å, where In had 4 S at 2.49 Å, and lies 0.6 Å off the site. At a charge of −1, with one unpaired electron and 72% of the atoms' spin on two S and one As, it has 4 S at 2.19 to 2.62 Å, where In had 4 S at 2.49 Å, and lies 0.7 Å off the site, and one S atom has moved 0.8 Å towards the defect's site. At a charge of −2, it has 4 S at 2.09 to 2.67 Å, where In had 4 S at 2.49 Å, and lies 0.8 Å off the site, and one S atom has moved 1.1 Å off its site.", "These energies put the crystal 84 meV per atom above its competing phases of other formulas, so it is taken as level with them, which narrows the chemical potentials' range or fixes them.", "At a charge of +1 the defect can capture an electron from the conduction-band bottom, which frees 2.08 eV. The atoms then move, by 4.9 amu^½ Å in mass-weighted distance, and give 0.66 eV to phonons, so the emission peaks at 1.41 eV. Of that relaxation, 0.13 eV is the correction for the cell's size, mostly for the ions' polarisation beyond it. The motion and its forces are only those within the cell. By the forces that set off that motion, the phonons' mean energy is 32 meV, and so the Huang–Rhys factor is 21. That makes the band 0.34 eV wide at half its height in the cold, and 0.46 eV at 300 K. The two states' parabolas cross 0.75 eV up, which is the classical barrier to capture without light. Any error in HSE06's gap passes into these energies. Stiff modes rule the phonons' mean energy, so the Huang–Rhys factor is a lower bound. In our tests in GaN, this method's emission peaks were 0.15 to 0.9 eV too low.", "With the Fermi level less than 0.44 eV above the valence-band top, or less than 0.11 eV below the conduction-band bottom, its energy is below zero, so it would form until it had pushed the Fermi level back. No growth is in equilibrium with so unstable a crystal. Its own atoms' chemical potentials are on average 0.08 eV higher than those that are used, and one element's may be many times that, which would shift the formation energies, but not the levels.", "The charges +1 and −1 are stable by 0.06 eV at most, which is within this method's error, so they may not all be stable. Only the nearest neighbours are listed, so longer bonds may be left out. HSE06 often makes so wide a gap too narrow, by a few tenths of an eV or, in the widest, by over 2 eV, so levels may lie further from one edge or both than is given, and one just inside the true gap may be missed. The edges' error also passes into the formation energies of charged states, and of those with a shallow or localised carrier."], "on_the_method": {"known_error": "This sort of defect wasn't checked systematically, but donors' levels deeper than 0.1 eV were 0.4 eV from measured ones on average, and anion vacancies' 0.6 eV; formation energies were 0.5 eV off for Schottky and Frenkel pairs, nearly all in halides, and a like calculation of neutral oxygen vacancies was 0.8 eV off."}}, "run_times": {"this_property": ["Our DFT code, r²SCAN single point, 2 runs (6 atoms): 6 s (4×4×4 k-mesh) and 8 s (245 k-points) on 4 vCPUs.", "Our DFT code, r²SCAN single point with band energies, 2 runs (6 atoms, 4×4×4 k-mesh): 6 s (bands at 18 k-points) and 12 s (bands at 81 k-points) on 4 vCPUs (Intel Xeon 6975P-C).", "Our DFT code, HSE06 single point with band energies (6 atoms, 4×4×4 k-mesh, bands at 2 k-points): 19 s on 16 vCPUs (AMD EPYC).", "Our DFT code, r²SCAN single point with band energies (6 atoms, 5×5×5 k-mesh, bands at 4 k-points): 7 s on 4 vCPUs (AMD EPYC).", "Our DFT code, r²SCAN DFPT Γ-point phonons, permittivity and Born charges with their ground state (6 atoms, 5×5×5 k-mesh, further k-points of its own for the field's response): 26 s on 4 vCPUs (Intel Xeon 6975P-C).", "pydefect, finite-size charge corrections, 18 runs: 2 to 3 s each on 4 vCPUs (AMD EPYC), summing to 45 s.", "Its runs, timed or not, include those on the perfect crystal, and any on an element, but not those behind its hull of competing phases."]}}